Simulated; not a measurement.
{"formula": "Li2O2", "space_group": "Immm", "property": "Seebeck coefficient against doping and temperature", "of": {"carriers": "holes"}, "method": {"name": "Boltzmann equation at a constant relaxation time, on HSE06's bands with spin–orbit coupling, as our own script fitted them to its levels and r²SCAN's", "program": "The DFT code and BoltzTraP2 26.3.1", "known_error": "In our only tests with gaps over 1 eV in r²SCAN, on three oxides and TiCoSb, whose gaps reach 2.2 eV, it fell short of all 14 measured coefficients, typically by a third."}, "notes": ["BoltzTraP2 interpolated the bands from 645 k-points that symmetry leaves distinct, and misses further points near the edges by about 1 meV.", "Each mass is that of one parabolic band with as many holes and the same conductivity or Seebeck coefficient.", "The values without an axis are for grains of all orientations side by side.", "While one sign of carrier conducts, the coefficient depends on how the relaxation time changes with energy, and not on its length. The second set of values has scattering in proportion to the density of states, which in doped crystals missed measurements by more, nearly always falling short, and sometimes had the wrong sign.", "Doping only moves the Fermi level in the static crystal's bands, which is crude at 10²¹ per cm³. Phonon drag and polarons are left out, and whether the crystal can be so doped or so heated isn't calculated.", "The remaining notes are on the crystal's structure and ground state.", "The gap in r²SCAN is typically 20 to 30% too narrow, by our tests."], "caution": "Some of these results are doubtful; see the notes after them.", "values": {"net_doping_per_cm3": [1e+18, 1e+19, 1e+20, 1e+21], "seebeck_coefficient_microvolt_per_K": {"300 K": [605, 407, 218, 77], "600 K": [708, 510, 316, 148], "900 K": [781, 583, 386, 208]}, "seebeck_coefficient_with_scattering_by_density_of_states_microvolt_per_K": {"300 K": [546, 349, 165, 39], "600 K": [641, 443, 249, 84], "900 K": [699, 501, 305, 128]}, "seebeck_coefficient_by_axis_microvolt_per_K": {"a": {"300 K": [600, 402, 212, 70], "600 K": [697, 499, 304, 136], "900 K": [767, 569, 373, 196]}, "b": {"300 K": [614, 417, 227, 84], "600 K": [720, 522, 327, 157], "900 K": [789, 591, 394, 212]}, "c": {"300 K": [610, 413, 224, 87], "600 K": [728, 531, 337, 174], "900 K": [812, 614, 418, 239]}}, "conductivity_over_relaxation_time_1e18_per_ohm_m_s": {"300 K": [0.014, 0.14, 1.4, 12], "600 K": [0.012, 0.12, 1.2, 11], "900 K": [0.011, 0.11, 1.1, 11]}, "conductivity_over_relaxation_time_by_axis_1e18_per_ohm_m_s": {"a": {"300 K": [0.025, 0.25, 2.4, 19], "600 K": [0.021, 0.21, 2.1, 18], "900 K": [0.018, 0.18, 1.8, 17]}, "b": {"300 K": [0.012, 0.12, 1.2, 12], "600 K": [0.012, 0.12, 1.2, 12], "900 K": [0.011, 0.11, 1.1, 11]}, "c": {"300 K": [0.0046, 0.046, 0.45, 4.3], "600 K": [0.0045, 0.045, 0.45, 4.5], "900 K": [0.0047, 0.047, 0.47, 4.8]}}, "fermi_level_below_the_valence_band_top_eV": {"300 K": [-0.12, -0.06, 0.01, 0.13], "600 K": [-0.29, -0.17, -0.05, 0.11], "900 K": [-0.5, -0.32, -0.14, 0.07]}, "conductivity_mass_in_electron_masses": {"300 K": [2.0, 2.0, 2.1, 2.4], "600 K": [2.3, 2.3, 2.3, 2.5], "900 K": [2.5, 2.5, 2.5, 2.6]}, "seebeck_mass_in_electron_masses": {"300 K": [2.4, 2.4, 2.4, 2.7], "600 K": [2.6, 2.6, 2.7, 3.0], "900 K": [3.1, 3.1, 3.1, 3.4]}, "highest_power_factor_over_relaxation_time_1e10_W_per_m_K2_s": {"300 K": 7.6, "600 K": 25, "900 K": 47}, "doping_at_that_power_factor_per_cm3": {"300 K": 4e+20, "600 K": 1e+21, "900 K": 1e+21}, "seebeck_coefficient_at_that_power_factor_microvolt_per_K": {"300 K": 129, "600 K": 148, "900 K": 208}, "gap_of_these_bands_eV": 4.08}, "structure": {"cell": {"a": 3.053, "b": 4.148, "c": 5.325}, "sites": [["Li", "4i", 0, 0, 0.2821], ["O", "4g", 0, 0.3184, 0]], "relaxed_in": "r²SCAN", "starting_structure": "a guess, made by putting other elements into another crystal's structure, and relaxing or resizing it with learned potentials"}, "ground_state": {"method": "r²SCAN", "program": "dft", "energy_above_hull_meV_per_atom": 51, "magnetic_order": "none"}, "notes_on_the_results": {"notes": ["The bands are r²SCAN's, corrected by a fit to HSE06's own levels at 87 k-points. Near the edges the fit misses a point that is left out of it by about 1 meV, on average.", "The bands have a gap of 4.08 eV, against a gap of 2.50 eV in r²SCAN with spin–orbit coupling.", "Within 0.3 eV of their top, the valence bands have maxima at the zone-boundary point k = (0, 0, 1) (one valley) and at the zone-boundary point k = (0, 0, 1) (one valley, 0.24 eV lower). Here k is in the reciprocal axes of the conventional cell. Valleys with a barrier of under 15 meV between them count as one.", "The highest power factor is sought among the dopings of 10¹⁷ to 10²¹ per cm³ that give the coefficient the carriers' own sign, and leave the Fermi level within 0.5 eV of the gap. At 600 and 900 K it is still rising at one of those limits.", "The remaining notes are on the crystal's structure and ground state.", "The crystal lies 51 meV per atom above another structure of this formula, one from the Materials Project in space group P6_3/mmc."]}, "run_times": {"this_property": ["r²SCAN+SOC single point with band energies, 4 runs (4 atoms, 288 k-points): from 8 s (bands at 39 k-points) to 14 s (bands at 188 k-points) on 4 vCPUs (Intel Xeon), summing to 41 s.", "r²SCAN+SOC single point with band energies, 2 runs (4 atoms, 288 k-points): 6 s (bands at 286 k-points) and 10 s (bands at 261 k-points) on 16 vCPUs (Intel Xeon).", "Gaussian-process model of a hybrid's correction to the bands, 3 runs: 1 s each on 4 vCPUs (AMD EPYC), summing to 3 s.", "HSE06+SOC single point with band energies, 2 runs (4 atoms, 180 k-points, light settings): 11 s (bands at 28 k-points) and 11 s (bands at 20 k-points) on 16 vCPUs (Intel Xeon).", "BoltzTraP2, band interpolation and Boltzmann transport (4 atoms, 3 bands, 645 irreducible k-points): 15 s on 4 vCPUs (AMD EPYC).", "BoltzTraP2, band interpolation and search for valleys (4 atoms, 3 bands, 645 irreducible k-points): 12 s on 4 vCPUs (AMD EPYC).", "Together these used 15 vCPU-minutes."]}}